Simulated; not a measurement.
{"formula": "MnRhIrGa", "space_group": "F-43m", "property": "plasma frequency and Fermi velocity", "method": {"name": "r²SCAN", "program": "The DFT code and BoltzTraP2 26.3.1", "known_error": "In our tests on 28 metals, its plasma frequencies missed the measured ones by 13% in the median and were mostly too high, most of all in the magnets Fe and FeSn, at 1.7 and 2.6 times the measured."}, "notes": ["BoltzTraP2 interpolated the bands from 213 irreducible k-points. The sums over the Fermi surface are at 300 K, without spin–orbit coupling, averaged over magnetic domains. The plasma frequency is Drude's, unscreened. All electrons are taken to have one mean free path λ, which isn't calculated. Correlations that make electrons heavier are left out.", "These are the figures of the magnetic order that is given, and can change much with that order.", "The remaining notes are on the crystal's structure and ground state.", "r²SCAN can give a metal moments that are too large, or that the real one lacks, and can choose the wrong order."], "caution": "The crystal's structure or ground state is in some doubt; see the notes after the results.", "structure": {"cell": {"a": 6.039}, "sites": [["Mn", "4a", 0, 0, 0], ["Rh", "4c", 0.25, 0.25, 0.25], ["Ir", "4d", 0.75, 0.75, 0.75], ["Ga", "4b", 0.5, 0.5, 0.5]], "relaxed_in": "r²SCAN", "starting_structure": "a calculated one from the Alexandria database"}, "values": {"plasma_frequency_eV": 4.26, "rms_fermi_velocity_1e5_m_per_s": 4.62, "resistivity_times_mean_free_path_1e-16_ohm_m2": 13.1}, "ground_state": {"method": "r²SCAN", "program": "dft", "energy_above_hull_meV_per_atom": 17, "magnetic_order": "antiferromagnetic"}, "notes_on_the_results": {"notes": ["On their own k-mesh, these sums have 0.45 states per eV and atom at the Fermi level.", "The remaining notes are on the crystal's structure and ground state.", "In its magnetic order, a distortion strains the crystal by up to 0.2% and shifts atoms by up to 0.01 Å, which is averaged out in the structure that is given."]}, "run_times": {"this_property": ["r²SCAN single point with band energies, 3 runs (8 atoms, 2,048 k-points, spin-polarised): from 23 s (bands at 213 k-points) to 38 s (bands at 320 k-points) on 16 vCPUs (AMD EPYC), summing to 87 s.", "BoltzTraP2, band interpolation and Boltzmann transport, 2 runs (8 atoms, 8 bands): 5 s (98 irreducible k-points) and 6 s (213 irreducible k-points) on 4 vCPUs (Intel Xeon).", "Together these used 24 vCPU-minutes."]}}